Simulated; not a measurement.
{"formula": "Ca5CrN5", "space_group": "Pbcm", "property": "electric field gradients and quadrupole couplings", "method": {"name": "r²SCAN", "program": "dft", "known_error": "In our tests on 74 crystals, none a known magnet or with a U, 83 quadrupole couplings lay typically 10% from the measured ones, but small ones can be far off, and in four salts with nearly degenerate d orbitals Fe's Mössbauer splittings were mostly 1.6 to 3 times too large."}, "notes": ["The gradients are for atoms at rest. Vzz is the tensor's principal value of largest size. A coupling is the size of eQVzz/h, for the isotope's tabulated quadrupole moment Q (Stone, IAEA, INDC(NDS)-0833, 2021). A site's number counts its element's sites in the structure's order.", "The gradients are those of the magnetic state, whose order, uneven filling of the orbitals or slight distortion can give a site a gradient or an asymmetry that the structure's symmetry forbids. Where it makes a site's atoms differ, the largest is given. An NQR line leaves out the hyperfine field of that order, which would split it.", "The remaining notes are on the crystal's structure and ground state.", "r²SCAN can choose the wrong magnetic order, or give one to a crystal that really has none."], "caution": "Some of these results are doubtful; see the notes after them.", "structure": {"cell": {"a": 5.999, "b": 16.515, "c": 6.717}, "sites": [["Ca", "4c", 0.0432, 0.25, 0], ["Ca", "4d", 0.1842, 0.0805, 0.25], ["Ca", "4d", 0.4924, 0.7375, 0.25], ["Ca", "8e", 0.2972, 0.5769, 0.007], ["Cr", "4d", 0.2841, 0.4066, 0.25], ["N", "4d", 0.005, 0.4407, 0.25], ["N", "4d", 0.1382, 0.6736, 0.25], ["N", "4d", 0.4774, 0.4879, 0.25], ["N", "8e", 0.3576, 0.1542, 0.5304]], "relaxed_in": "r²SCAN", "starting_structure": "a guess, made by putting other elements into another crystal's structure, and relaxing or resizing it with learned potentials"}, "values": {"sites": {"Ca1": {"Vzz_1e21_V_per_m2": 6.72, "asymmetry": 0.66, "isotope": "43Ca", "quadrupole_coupling_size_MHz": 6.63, "highest_NQR_line_MHz": 1.35}, "Ca2": {"Vzz_1e21_V_per_m2": 2.96, "asymmetry": 0.95, "isotope": "43Ca", "quadrupole_coupling_size_MHz": 2.92, "highest_NQR_line_MHz": 0.565}, "Ca3": {"Vzz_1e21_V_per_m2": 5.06, "asymmetry": 0.74, "isotope": "43Ca", "quadrupole_coupling_size_MHz": 4.99, "highest_NQR_line_MHz": 1.01}, "Ca4": {"Vzz_1e21_V_per_m2": 3.71, "asymmetry": 0.81, "isotope": "43Ca", "quadrupole_coupling_size_MHz": 3.66, "highest_NQR_line_MHz": 0.73}, "Cr": {"Vzz_1e21_V_per_m2": -7.36, "asymmetry": 0.04, "isotope": "53Cr", "quadrupole_coupling_size_MHz": 26.7, "highest_NQR_line_MHz": 13.3}, "N1": {"Vzz_1e21_V_per_m2": -2.43, "asymmetry": 0.22, "Vzz_axis": "towards a neighbouring Cr", "isotope": "14N", "quadrupole_coupling_size_MHz": 1.2, "highest_NQR_line_MHz": 0.966}, "N2": {"Vzz_1e21_V_per_m2": -1.02, "asymmetry": 0.84, "Vzz_axis": "at 57° to its shortest bond (to Ca)", "isotope": "14N", "quadrupole_coupling_size_MHz": 0.505, "highest_NQR_line_MHz": 0.485}, "N3": {"Vzz_1e21_V_per_m2": -1.56, "asymmetry": 0.34, "Vzz_axis": "at 83° to its shortest bond (to Cr)", "isotope": "14N", "quadrupole_coupling_size_MHz": 0.769, "highest_NQR_line_MHz": 0.642}, "N4": {"Vzz_1e21_V_per_m2": 1.31, "asymmetry": 0.87, "Vzz_axis": "at 32° to its shortest bond (to Cr)", "isotope": "14N", "quadrupole_coupling_size_MHz": 0.647, "highest_NQR_line_MHz": 0.626}}}, "ground_state": {"method": "r²SCAN", "program": "dft", "energy_above_hull_meV_per_atom": 9, "magnetic_order": "antiferromagnetic", "kind_of_order_is_decided_in_this_method": false}, "notes_on_the_results": {"notes": ["By Löwdin's projections, N1's p orbital along the axis of Vzz holds 1.40 electrons, and the two across it 1.40 each on average; N3's p orbital along the axis of Vzz holds 1.47 electrons, and the two across it 1.37 each on average; N4's p orbital along the axis of Vzz holds 1.37 electrons, and the two across it 1.44 each on average. These counts move charge from anions to cations, so they compare only between sites with like neighbours, and to about 0.03 electron. In our tests an imbalance of under 0.2 electron followed the gradient poorly.", "Where the asymmetry is near 1, Vzz's sign and axis say little.", "The remaining notes are on the crystal's structure and ground state.", "The magnetic order is undecided, since the lowest states are too close to rank with confidence.", "Calculated moments can open a gap as narrow as this crystal's in one that is really a metal, as r²SCAN's do in TaSe₂, though a real gap may also be wider."]}, "run_times": {"this_property": ["r²SCAN single point with electric field gradients (44 atoms, 144 k-points, spin-polarised): 4.7 min on 16 vCPUs (AMD EPYC).", "r²SCAN single point (44 atoms, 144 k-points, spin-polarised): 6.0 min on 16 vCPUs (AMD EPYC).", "Together these used 2.9 vCPU-hours."]}}